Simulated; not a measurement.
{"defect": "a vacancy of O", "passivant": "N", "place": "0.3 Å into the amorphous ZrO₂ from interface 1, amorphous ZrO₂ under amorphous SiO₂", "stack": "amorphous ZrO₂ on amorphous SiO₂", "series": ["the passivants of one O vacancy (at O71, a vacancy of O) in a stack of amorphous ZrO₂ on amorphous SiO₂, by the passivant", "N, at the vacancy that O71 leaves in a stack of amorphous HfO₂ on amorphous SiO₂, and in stacks of the same bonding, by the share of Zr among Hf and Zr"], "model": "The clean cell has 225 atoms and is 11.0 × 11.0 Å in the plane. It repeats 12 Å of amorphous ZrO₂ and 12 Å of amorphous SiO₂, with no vacuum. The periodic stack has 12 Å of amorphous ZrO₂ and 12 Å of amorphous SiO₂, with two abrupt interfaces and no hydrogen. Both glasses were melted and quenched together, with walls to keep their cations from mixing, on the learned potential NEP89, and then annealed on the learned potential PET-MAD, while a restraint kept the layers from polarising along the normal. This one was chosen from 12 that r²SCAN relaxed, by their energies, gaps, built-in fields and odd coordinations. It was made with Hf, of which Zr then replaced all. r²SCAN aged it by keeping whichever of 483 local disturbances lowered it, and relaxed its atoms and its period at a fixed area. It is one model of many possible local structures.", "method": "Plane-wave PAW DFT in our DFT code, with waves that fade out about a cutoff of 510 eV and end at 561, the one k-point (¼, ¼, ¼) and 0.01 eV of Gaussian smearing. The meta-GGA r²SCAN and the screened hybrid HSE06 each relaxed all the atoms, at a fixed lattice. The learned potential PET-MAD, which knows no charge, relaxed 74 starts of the bare defect and 46 with the passivant, and proposed their forms. Rough neutral single points, and then the relaxed states' orbitals, suggested which charges could be stable with the Fermi level between about -0.8 and 6.7 eV on HSE06's scale below. No charge past ±4 was tried, nor past ±2 in a cell that differs from the clean one only by an O atom or an added H. This case is an exception, as its search went on to +5. r²SCAN relaxed the likeliest forms, and any that were built by rule, with the charge +2, +1 or 0 when bare and +4, +3, +2, +1, 0, −1, −2 or −3 with the passivant. In each charge that the bare defect or the passivated one held, it also relaxed any new form among the lowest two that another learned potential found from those forms and 32 or more distortions. For the bare and the passivated defect that search had two rounds, whose starts and forms are counted together, repeats included. The second had more and other distortions, and handed up to twice as many forms to r²SCAN. HSE06 relaxed the lowest of them, and further starts. Each charge's lowest state was then solved again with a free spin and a search for lower electronic states. A charge counts only if it stays at the defect, and its periodic images are removed by this study's own solution of Komsa and Pasquarello's model for layered dielectrics. The single points are only of the charges that HSE06 holds. So small a cell can't show a shallow level. A layer's band edges are calculated apart, in the same functional on a k-mesh, and lined up by the potential at its inner atoms. They are the bulk material's, and lack a thin layer's confinement, though a monolayer's are those of the lone sheet. A crystal's have r²SCAN's shift from spin–orbit coupling, which nothing else has, and a glass's lie in the tails of its bands. No energy has vibrations or temperature.", "known_errors": "Against 10 measured activation energies of H₂'s reaction with dangling bonds and of the H's loss, with zero-point terms, HSE06 was 0.35 eV off on average (16% of their size). That missed our marks, but beat predicting no change between like cases. The others' mean misses were: HISS 0.36 eV (17%), r²SCAN 0.39 eV (18%). At the Si and Ge of a channel, its barriers counted from H₂ in the gas were on average 0.33 eV too low (21%), and its energies to free an H atom 0.48 eV too high (18%). Some of the measured barriers count from H₂ dissolved in the oxide, which could move that first error by 0.1 eV (6%) either way. Those are all in Si, SiGe, SiC or SiO₂, and no other material's, passivant's or step's energy was checked. r²SCAN's anharmonic X–H stretches were on average 2.6% from 12 measured ones, some of them on free surfaces. That failed our check, as it did no better between like cases than predicting no change. Against 10 measured levels of dangling bonds at Si and SiC under SiO₂, HSE06 was 0.58 eV off on average (28% of the gap). That failed our check, as it did no better between like cases than predicting no change. On Si its +1/0 levels were on average 0.31 eV too low (28%), and its 0/−1 levels 0.13 eV too high (12%). On SiC those of a C adatom over a second-layer C, which may not be the measured centre, were 2.01 eV too high (62%). Against 46 measured levels of main-group defects in bulk crystals, placed in the middle of such stacks' channels, HSE06 gave a value for 43, and was 0.13 eV off on average (7% of the gap). That missed our marks, but beat predicting no change between like cases. Against 24 measured levels of transition metals placed likewise, HSE06 was 0.18 eV off on average (13% of the gap). That passed our check. Against 9 measured levels in insulators, which are less surely assigned, HSE06 gave a value for 7, and was 0.54 eV off on average (8% of the insulator's calculated gap), mostly too low. That missed our marks, but beat predicting no change between like cases. Against 36 measured valence offsets at insulators, HSE06 was 0.73 eV off on average (36% of their size), mostly too low. That missed our marks, but beat predicting no change between like cases. HSE06's isotropic hyperfine couplings were a median of 22% from 9 measured ones. That missed our marks, but beat predicting no change between like cases. A 4×4 k-mesh moved r²SCAN's formation energies of seven defects by up to 0.03 eV (about 1%) in a stack on Si that is 12 Å wide, and a Si vacancy's by 0.18 eV (about 5%) in one of 11 Å. The search for forms had one round unless the method says two, and it can miss a lower one, above all in a glass. After one round, a harder search put some charge over 0.1 eV lower in r²SCAN in 18 of 70 random defects, by 0.55 eV on average (19% of those formation energies) and up to 1.3. After two, a third round did so in 8 of 50 others, by 0.47 eV on average (23% of those formation energies) and up to 1.0. A state with fewer than two unpaired electrons had our DFT code's light search for lower electronic states, and its standard one lowered none of 180 such states. In 139 defects, VASP's r²SCAN levels on the same structures differed by 0.02 eV on average (0.8% of the first layer's HSE06 gap). In 73 cases drawn at random, a wider search from another seed found a passivated form over 0.1 eV lower in r²SCAN for 21, by up to 3.44 eV (74% of its binding energy). In 69 cases, VASP's r²SCAN binding energy on the same structures differed by 0.03 eV on average (0.5%).", "notes": ["In HSE06's charge +5 the passivant has left the vacancy's neighbours, and bonds only to O207 and O164. That charge's energies and levels are those of the open vacancy with the passivant beside it.", "In HSE06's charge +3 and +2 the passivated vacancy has moved or spread, by the test that the bare one has. Such a charge's energies and levels include that rearrangement.", "Bare: No vacancy was annealed. An ionic glass can close up around an ionised one, so charge +2 may reach lower forms, which would raise its levels. In two bulk cells of amorphous IGZO, anneals gained 0.5 to 0.9 eV, though much of that may have been the glass's own ageing.", "With the passivant: In HSE06 these atoms have left their sites in the clean stack, by up to 4.2 Å: in charge +5, O207 and O209; in charge +4 and +3, N226, O207 and O209; in charge +2, N226 and O209. The energies and levels of such a charge include that rearrangement.", "With the passivant: In HSE06's charge +5 and +4 the stack has rebonded well beyond the defect, and an atom over 5 Å away has moved by over 1 Å. Its energy and levels include that rearrangement.", "With the passivant: In HSE06 the far atoms' potential fits the model of charge +5 poorly, so its correction is less sure.", "With the passivant: A level within about 1 eV of an edge of amorphous ZrO₂ may be that of a carrier which the glass traps by itself, beside the defect."], "conventions": "Edges, levels and orbitals count from each functional's own valence edge of amorphous ZrO₂, where that layer comes nearest to the bare defect. A built-in field makes that edge vary with depth, which moves any energy that changes the charge. A binding energy is what it takes to remove the passivant, and a reaction energy is negative where passivation gives energy off. An energy at an edge or at mid-gap has the Fermi level there in amorphous ZrO₂, and each defect in its lowest held charge. Atoms keep their numbers in the clean stack, added ones follow those, and z runs across the layers. Each near atom is at its periodic image nearest the defect, so a bond may cross the cell's edge. An IAO charge is an atom's charge in our DFT code's intrinsic atomic orbitals.", "band_edges_eV": {"HSE06": {"amorphous ZrO₂": {"valence": 0.0, "conduction": 5.06}, "amorphous SiO₂": {"valence": -0.77, "conduction": 6.7}}, "HISS": {"amorphous ZrO₂": {"valence": 0.0, "conduction": 5.85}, "amorphous SiO₂": {"valence": -0.88, "conduction": 7.66}}, "TASK": {"amorphous ZrO₂": {"valence": 0.0, "conduction": 4.67}, "amorphous SiO₂": {"valence": -0.77, "conduction": 7.72}}, "r²SCAN": {"amorphous ZrO₂": {"valence": 0.0, "conduction": 3.99}, "amorphous SiO₂": {"valence": -0.65, "conduction": 5.71}}}, "binding_energy_eV": {"against a free N atom": {"with both in charge +2": {"HSE06": 1.3, "HISS": 1.13}, "with both in charge +1": {"HSE06": 4.2, "HISS": 4.06, "r²SCAN": 4.12}, "with both in charge 0": {"HSE06": 4.83, "HISS": 4.91, "r²SCAN": 5.05}, "at the valence edge": {"HSE06": 4.63, "HISS": 5.4}, "at mid-gap": {"HSE06": 4.14, "HISS": 3.66, "r²SCAN": 4.99}, "at the conduction edge": {"HSE06": 8.2, "r²SCAN": 8.07}}}, "reaction_energy_at_mid-gap_eV": {"exchanging atoms with N₂ molecules": {"HSE06": 0.77, "HISS": 1.03, "r²SCAN": -0.2}, "from NH₃, giving off 3/2 H₂": {"HSE06": 1.88, "HISS": 2.26, "r²SCAN": 0.79}}, "effect on the gap of amorphous ZrO₂": {"bare, it has a deep level in the gap; with the passivant, it has a deep level in the gap, but in charge +5 the passivant has left the vacancy, though the search didn't reach charge +7, which may be lower": ["HSE06", "HISS", "TASK"], "bare, it has a deep level in the gap; with the passivant, it has a deep level in the gap, though the search didn't reach charge +7, which may be lower": ["r²SCAN"]}, "lowest_held_charges_as_the_Fermi_level_rises_through_that_gap": {"passivated": {"HSE06": ["+5", "+3", "+1", "−1"], "HISS": ["+5", "+3", "+1", "0", "−1"], "TASK": ["+5", "+3", "+1", "−1"]}}, "charge_transition_levels_eV": {"bare": {"+2/+1, which are never the lowest together in HSE06": {"HSE06": 4.13, "HISS": 4.64, "TASK": 4.0, "r²SCAN": 3.28}, "+2/0": {"HSE06": 3.3, "HISS": 3.85, "TASK": 3.03, "r²SCAN": 2.54}, "+1/0, which are never the lowest together in HSE06": {"HSE06": 2.47, "HISS": 3.05, "TASK": 2.06, "r²SCAN": 1.79}}, "passivated": {"+5/+4, which are never the lowest together in HSE06": {"HSE06": 1.59, "HISS": 1.89, "TASK": 1.23}, "+5/+3": {"HSE06": 0.82, "HISS": 1.14, "TASK": 0.27}, "+4/+3, which are never the lowest together in HSE06": {"HSE06": 0.05, "HISS": 0.39, "TASK": -0.69}, "+3/+2, which are never the lowest together in HSE06": {"HSE06": 1.68, "HISS": 1.98, "TASK": 1.06}, "+3/+1": {"HSE06": 1.45, "HISS": 1.85, "TASK": 0.78}, "+2/+1, which are never the lowest together in HSE06": {"HSE06": 1.23, "HISS": 1.71, "TASK": 0.5, "r²SCAN": 0.47}, "+1/0, which are never the lowest together in HSE06": {"HSE06": 1.84, "HISS": 2.2, "TASK": 1.03, "r²SCAN": 0.86}, "+1/−1": {"HSE06": 1.77, "HISS": 2.27, "TASK": 1.02, "r²SCAN": 0.92}, "0/−1, which are never the lowest together in HSE06": {"HSE06": 1.69, "HISS": 2.35, "TASK": 1.02, "r²SCAN": 0.98}}}, "agreement_of_the_functionals": {"spread_of_the_binding_energy_at_mid-gap": "1.33 eV, or 32% of HSE06's binding energy", "all_give_the_reaction_with_the_elements_one_sign": false}, "bare_at_mid-gap_in_HSE06": [{"charge": "+2", "net_spin_moment_mu_B": 0, "atoms": [{"atom": "Si131", "bonds_angstrom": {"O61": 1.588, "O83": 1.612, "O76": 1.638, "O209": 1.706}, "bond_angles_degrees": [88.8, 109.1, 111.4, 111.6, 115.2, 119.0], "iao_charge": 1.8, "iao_charge_in_the_clean_stack": 1.77}, {"atom": "Zr19", "bonds_angstrom": {"O100": 1.932, "O43": 1.948, "O47": 2.065, "O198": 2.078, "O209": 2.166}, "iao_charge": 1.61, "iao_charge_in_the_clean_stack": 1.6}, {"atom": "Zr10", "bonds_angstrom": {"O179": 1.928, "O177": 2.056, "O91": 2.061, "O215": 2.075, "O195": 2.149}, "iao_charge": 1.64, "iao_charge_in_the_clean_stack": 1.64}, {"atom": "O220", "bonds_angstrom": {"Zr17": 2.028, "Zr8": 2.09, "Zr25": 2.13}, "bond_angles_degrees": [109.5, 115.1, 120.7], "iao_charge": -0.8, "iao_charge_in_the_clean_stack": -0.81}, {"atom": "Zr11", "bonds_angstrom": {"O181": 1.994, "O84": 2.043, "O194": 2.109, "O65": 2.186, "O204": 2.187, "O163": 2.195}, "iao_charge": 1.63, "iao_charge_in_the_clean_stack": 1.63}, {"atom": "O69", "bonds_angstrom": {"Zr8": 2.098, "Zr20": 2.111, "Zr34": 2.122}, "bond_angles_degrees": [98.1, 103.4, 114.7], "iao_charge": -0.81, "iao_charge_in_the_clean_stack": -0.86}, {"atom": "Zr20", "bonds_angstrom": {"O106": 2.086, "O222": 2.101, "O69": 2.111, "O195": 2.118, "O91": 2.141, "O109": 2.146}, "iao_charge": 1.61, "iao_charge_in_the_clean_stack": 1.61}, {"atom": "O50", "bonds_angstrom": {"Zr40": 2.01, "Zr34": 2.07, "Zr14": 2.287}, "bond_angles_degrees": [92.2, 109.3, 147.8], "iao_charge": -0.79, "iao_charge_in_the_clean_stack": -0.8}], "distances_across_the_defect_angstrom": {"Si131–Zr19": 3.57}, "new_bonds_angstrom": {"Zr14–O50": 2.29, "Si131–O209": 1.71}, "broken_bonds_angstrom": {"Zr10–O220": 2.98, "Zr11–O69": 3.17, "Zr20–O50": 2.99}, "largest_move_of_a_host_atom_angstrom": {"within 5 Å": 1.67, "beyond": 0.55}, "included_correction_for_periodic_images_eV": 0.26}], "passivated_in_HSE06": [{"charge": "+5", "net_spin_moment_mu_B": 0, "atoms": [{"atom": "N226", "bonds_angstrom": {"O207": 1.177, "O164": 1.321, "Zr19": 2.764}, "bond_angles_degrees": [112.2, 116.6, 126.1], "iao_charge": 0.3}, {"atom": "Zr3", "bonds_angstrom": {"O78": 1.919, "O120": 2.005, "O80": 2.029, "O109": 2.118, "O79": 2.179}, "iao_charge": 1.55, "iao_charge_in_the_clean_stack": 1.6}, {"atom": "O114", "bonds_angstrom": {"Zr36": 1.957, "Zr40": 2.092, "Zr25": 2.325}, "bond_angles_degrees": [98.1, 108.8, 139.6], "iao_charge": -0.78, "iao_charge_in_the_clean_stack": -0.84}, {"atom": "Zr6", "bonds_angstrom": {"O107": 2.033, "O98": 2.038, "O171": 2.056, "O77": 2.182, "O80": 2.219, "O119": 2.346, "O79": 2.518}, "iao_charge": 1.65, "iao_charge_in_the_clean_stack": 1.64}, {"atom": "O191", "bonds_angstrom": {"Si153": 1.579, "Zr24": 2.045}, "bond_angles_degrees": [127.7], "iao_charge": -0.87, "iao_charge_in_the_clean_stack": -0.89}, {"atom": "Zr9", "bonds_angstrom": {"O184": 1.99, "O160": 2.029, "O163": 2.037, "O56": 2.059, "O113": 2.104}, "iao_charge": 1.59, "iao_charge_in_the_clean_stack": 1.62}, {"atom": "O204", "bonds_angstrom": {"Zr11": 2.109, "Zr12": 2.112, "Zr13": 2.144}, "bond_angles_degrees": [98.4, 125.6, 129.9], "iao_charge": -0.8, "iao_charge_in_the_clean_stack": -0.81}, {"atom": "Zr10", "bonds_angstrom": {"O179": 1.945, "O91": 2.055, "O195": 2.07, "O177": 2.103, "O215": 2.175}, "iao_charge": 1.68, "iao_charge_in_the_clean_stack": 1.64}], "new_bonds_angstrom": {"Zr6–O79": 2.52, "Zr12–O74": 2.65, "Zr14–O50": 2.39, "Zr19–N226": 2.76, "Zr23–O215": 2.22, "O44–Si136": 1.7, "Si131–O209": 1.73, "Si153–O161": 1.72, "O164–N226": 1.32, "O207–N226": 1.18}, "broken_bonds_angstrom": {"Zr3–O114": 3.19, "Zr6–O191": 2.89, "Zr9–O204": 3.02, "Zr10–O220": 3.26, "Zr11–O69": 3.47, "Zr12–O194": 3.3, "Zr17–O78": 3.47, "Zr20–O50": 2.89, "Zr23–O83": 3.44, "Zr34–O86": 2.98, "Zr35–O43": 3.21, "Zr36–O207": 5.82, "Si136–O207": 5.75, "Si153–O164": 3.18}, "largest_move_of_a_host_atom_angstrom": {"within 5 Å": 4.18, "beyond": 1.25}, "localised_orbitals": [{"eV": 2.66, "spin": "both", "filling": 0.0, "share_on_the_near_atoms": 0.98, "largest_shares": {"N226": 0.46, "O207": 0.33, "O164": 0.1}}], "included_correction_for_periodic_images_eV": 1.76}, {"charge": "+4", "net_spin_moment_mu_B": 1, "atoms": [{"atom": "N226", "bonds_angstrom": {"O207": 1.261, "O164": 1.386, "Zr19": 2.295}, "bond_angles_degrees": [110.9, 115.4, 129.9], "iao_charge": 0.06}, {"atom": "O207", "bonds_angstrom": {"N226": 1.261, "Zr40": 2.25}, "bond_angles_degrees": [122.2], "iao_charge": -0.38, "iao_charge_in_the_clean_stack": -0.92}, {"atom": "Zr3", "bonds_angstrom": {"O78": 1.91, "O80": 2.015, "O120": 2.024, "O79": 2.091, "O109": 2.121}, "iao_charge": 1.54, "iao_charge_in_the_clean_stack": 1.6}, {"atom": "O114", "bonds_angstrom": {"Zr36": 1.959, "Zr40": 2.077, "Zr25": 2.301}, "bond_angles_degrees": [100.0, 109.9, 146.9], "iao_charge": -0.78, "iao_charge_in_the_clean_stack": -0.84}, {"atom": "Zr10", "bonds_angstrom": {"O179": 1.938, "O195": 2.059, "O177": 2.071, "O91": 2.103, "O215": 2.185}, "iao_charge": 1.68, "iao_charge_in_the_clean_stack": 1.64}, {"atom": "O220", "bonds_angstrom": {"Zr8": 2.059, "Zr17": 2.078, "Zr25": 2.122}, "bond_angles_degrees": [106.5, 114.6, 134.1], "iao_charge": -0.79, "iao_charge_in_the_clean_stack": -0.81}, {"atom": "Zr17", "bonds_angstrom": {"O194": 1.93, "O56": 2.03, "O211": 2.061, "O220": 2.078, "O219": 2.107}, "iao_charge": 1.61, "iao_charge_in_the_clean_stack": 1.6}, {"atom": "O78", "bonds_angstrom": {"Zr3": 1.91, "Zr25": 1.991}, "bond_angles_degrees": [132.0], "iao_charge": -0.74, "iao_charge_in_the_clean_stack": -0.79}], "new_bonds_angstrom": {"Zr14–O171": 2.45, "Zr19–N226": 2.29, "Zr23–O215": 2.29, "O44–Si136": 1.7, "Si131–O209": 1.73, "Si153–O161": 1.73, "O164–N226": 1.39, "O207–N226": 1.26}, "broken_bonds_angstrom": {"Zr3–O114": 3.51, "Zr10–O220": 3.26, "Zr17–O78": 3.62, "Zr23–O83": 3.48, "Zr36–O207": 5.46, "Si136–O207": 5.45, "Si153–O164": 3.48}, "largest_move_of_a_host_atom_angstrom": {"within 5 Å": 3.83, "beyond": 1.14}, "hirshfeld_spins": {"N226": 0.46, "O207": 0.34}, "hyperfine_couplings_MHz": [{"atom": "O207", "isotope": "O-17", "isotropic": -38.1, "principal_values": [-164.9, 24.0, 26.7]}, {"atom": "N226", "isotope": "N-14", "isotropic": 31.1, "principal_values": [-1.2, 0.0, 94.5]}, {"atom": "Si129", "isotope": "Si-29", "isotropic": -50.1, "principal_values": [-56.4, -47.0, -46.8]}, {"atom": "O164", "isotope": "O-17", "isotropic": -16.7, "principal_values": [-35.6, -8.3, -6.4]}], "localised_orbitals": [{"eV": 0.79, "spin": "up", "filling": 1.0, "share_on_the_near_atoms": 0.97, "largest_shares": {"N226": 0.43, "O207": 0.32, "O164": 0.09}}, {"eV": 3.82, "spin": "down", "filling": 0.0, "share_on_the_near_atoms": 0.88, "largest_shares": {"N226": 0.29, "O207": 0.2, "Zr19": 0.19}}], "included_correction_for_periodic_images_eV": 1.12}, {"charge": "+3", "net_spin_moment_mu_B": 0, "atoms": [{"atom": "N226", "bonds_angstrom": {"O207": 1.347, "O209": 1.533, "Si148": 1.832, "Zr19": 2.319}, "bond_angles_degrees": [68.7, 106.4, 110.8, 112.5, 116.8, 130.1], "iao_charge": -0.15}, {"atom": "Zr10", "bonds_angstrom": {"O179": 1.933, "O215": 2.05, "O91": 2.072, "O177": 2.077, "O195": 2.147}, "iao_charge": 1.66, "iao_charge_in_the_clean_stack": 1.64}, {"atom": "O220", "bonds_angstrom": {"Zr17": 2.035, "Zr8": 2.052, "Zr25": 2.108}, "bond_angles_degrees": [109.3, 116.5, 119.8], "iao_charge": -0.78, "iao_charge_in_the_clean_stack": -0.81}, {"atom": "Zr17", "bonds_angstrom": {"O194": 1.94, "O220": 2.035, "O219": 2.049, "O56": 2.059, "O211": 2.079}, "iao_charge": 1.6, "iao_charge_in_the_clean_stack": 1.6}, {"atom": "O78", "bonds_angstrom": {"Zr25": 1.948, "Zr3": 1.98}, "bond_angles_degrees": [111.7], "iao_charge": -0.73, "iao_charge_in_the_clean_stack": -0.79}, {"atom": "Si136", "bonds_angstrom": {"O173": 1.57, "O88": 1.605, "O48": 1.65, "O44": 1.707}, "bond_angles_degrees": [98.4, 104.1, 110.9, 111.6, 113.6, 118.6], "iao_charge": 1.83, "iao_charge_in_the_clean_stack": 1.79}, {"atom": "O207", "bonds_angstrom": {"N226": 1.347, "Zr36": 2.385, "Zr40": 2.407}, "bond_angles_degrees": [92.2, 115.3, 147.8], "iao_charge": -0.56, "iao_charge_in_the_clean_stack": -0.92}, {"atom": "Si148", "bonds_angstrom": {"O116": 1.588, "O48": 1.608, "O76": 1.614, "N226": 1.832}, "bond_angles_degrees": [98.3, 99.3, 106.0, 107.0, 116.5, 125.5], "iao_charge": 1.79, "iao_charge_in_the_clean_stack": 1.81}], "new_bonds_angstrom": {"Zr14–O171": 2.44, "Zr19–N226": 2.32, "O44–Si136": 1.71, "Si131–O209": 1.69, "Si148–N226": 1.83, "O207–N226": 1.35, "O209–N226": 1.53}, "broken_bonds_angstrom": {"Zr10–O220": 3.11, "Zr17–O78": 2.91, "Si136–O207": 3.14, "Si148–O209": 2.7}, "largest_move_of_a_host_atom_angstrom": {"within 5 Å": 2.31, "beyond": 0.92}, "included_correction_for_periodic_images_eV": 0.76}, {"charge": "+2", "net_spin_moment_mu_B": 1, "atoms": [{"atom": "N226", "bonds_angstrom": {"O209": 1.364, "Si148": 1.802, "Zr19": 2.174}, "bond_angles_degrees": [78.0, 109.9, 165.0], "iao_charge": -0.32}, {"atom": "Si148", "bonds_angstrom": {"O116": 1.565, "O48": 1.565, "O76": 1.622, "N226": 1.802}, "bond_angles_degrees": [94.3, 105.2, 105.6, 114.3, 115.5, 117.8], "iao_charge": 1.8, "iao_charge_in_the_clean_stack": 1.81}, {"atom": "O209", "bonds_angstrom": {"N226": 1.364, "Si131": 1.728}, "bond_angles_degrees": [111.9], "iao_charge": -0.44, "iao_charge_in_the_clean_stack": -0.86}], "new_bonds_angstrom": {"Zr19–N226": 2.17, "Si131–O209": 1.73, "Si148–N226": 1.8, "O209–N226": 1.36}, "broken_bonds_angstrom": {"Si148–O209": 2.6}, "largest_move_of_a_host_atom_angstrom": {"within 5 Å": 2.14, "beyond": 0.22}, "hirshfeld_spins": {"N226": 0.64, "O209": 0.21}, "hyperfine_couplings_MHz": [{"atom": "O209", "isotope": "O-17", "isotropic": -33.7, "principal_values": [-112.6, 4.0, 7.3]}, {"atom": "N226", "isotope": "N-14", "isotropic": 33.6, "principal_values": [-6.6, -5.0, 112.5]}, {"atom": "Si148", "isotope": "Si-29", "isotropic": 21.7, "principal_values": [21.0, 21.8, 22.4]}, {"atom": "Si131", "isotope": "Si-29", "isotropic": -7.4, "principal_values": [-11.3, -5.7, -5.2]}], "localised_orbitals": [{"eV": 2.16, "spin": "down", "filling": 0.0, "share_on_the_near_atoms": 0.98, "largest_shares": {"N226": 0.62, "O209": 0.2}}], "included_correction_for_periodic_images_eV": 0.3}, {"charge": "+1", "net_spin_moment_mu_B": 0, "atoms": [{"atom": "N226", "bonds_angstrom": {"O209": 1.526, "Si131": 1.713, "Zr19": 2.097}, "bond_angles_degrees": [69.6, 105.6, 136.8], "iao_charge": -0.67}, {"atom": "Zr9", "bonds_angstrom": {"O160": 2.012, "O184": 2.044, "O56": 2.048, "O163": 2.107, "O113": 2.13}, "iao_charge": 1.63, "iao_charge_in_the_clean_stack": 1.62}, {"atom": "O204", "bonds_angstrom": {"Zr12": 2.067, "Zr13": 2.099, "Zr11": 2.186}, "bond_angles_degrees": [91.9, 125.8, 136.4], "iao_charge": -0.8, "iao_charge_in_the_clean_stack": -0.81}, {"atom": "Zr11", "bonds_angstrom": {"O181": 2.001, "O84": 2.038, "O194": 2.115, "O163": 2.153, "O204": 2.186, "O65": 2.2}, "iao_charge": 1.62, "iao_charge_in_the_clean_stack": 1.63}, {"atom": "O69", "bonds_angstrom": {"Zr8": 2.097, "Zr20": 2.121, "Zr34": 2.132}, "bond_angles_degrees": [97.7, 102.9, 112.5], "iao_charge": -0.81, "iao_charge_in_the_clean_stack": -0.86}, {"atom": "Zr20", "bonds_angstrom": {"O222": 2.103, "O106": 2.104, "O195": 2.108, "O69": 2.121, "O91": 2.13, "O109": 2.142}, "iao_charge": 1.6, "iao_charge_in_the_clean_stack": 1.61}, {"atom": "O50", "bonds_angstrom": {"Zr40": 2.001, "Zr34": 2.058, "Zr14": 2.348}, "bond_angles_degrees": [91.3, 107.3, 148.7], "iao_charge": -0.79, "iao_charge_in_the_clean_stack": -0.8}], "new_bonds_angstrom": {"Zr14–O50": 2.35, "Zr19–N226": 2.1, "Si131–N226": 1.71, "O209–N226": 1.53}, "broken_bonds_angstrom": {"Zr9–O204": 2.85, "Zr11–O69": 3.15, "Zr20–O50": 2.92}, "largest_move_of_a_host_atom_angstrom": {"within 5 Å": 0.64, "beyond": 0.49}, "localised_orbitals": [{"eV": 0.27, "spin": "both", "filling": 1.0, "share_on_the_near_atoms": 0.95, "largest_shares": {"N226": 0.59, "O209": 0.21}}], "included_correction_for_periodic_images_eV": 0.05}, {"charge": "0", "net_spin_moment_mu_B": 1, "atoms": [{"atom": "N226", "bonds_angstrom": {"Si131": 1.719, "Zr19": 2.203, "Zr8": 2.6}, "bond_angles_degrees": [92.7, 113.0, 148.9], "iao_charge": -0.78}], "new_bonds_angstrom": {"Zr8–N226": 2.6, "Zr19–N226": 2.2, "Si131–N226": 1.72}, "largest_move_of_a_host_atom_angstrom": {"within 5 Å": 0.36, "beyond": 0.37}, "hirshfeld_spins": {"N226": 0.76}, "hyperfine_couplings_MHz": [{"atom": "N226", "isotope": "N-14", "isotropic": 23.6, "principal_values": [-15.6, -14.6, 101.0]}, {"atom": "Si131", "isotope": "Si-29", "isotropic": 35.4, "principal_values": [32.7, 35.9, 37.7]}, {"atom": "O83", "isotope": "O-17", "isotropic": -25.2, "principal_values": [-33.6, -21.1, -20.8]}, {"atom": "O193", "isotope": "O-17", "isotropic": -9.4, "principal_values": [-20.3, -4.0, -3.8]}], "localised_orbitals": [{"eV": -0.04, "spin": "down", "filling": 1.0, "share_on_the_near_atoms": 0.79, "largest_shares": {"N226": 0.54}}, {"eV": 2.91, "spin": "down", "filling": 0.0, "share_on_the_near_atoms": 0.96, "largest_shares": {"N226": 0.67}}], "included_correction_for_periodic_images_eV": 0.0}, {"charge": "−1", "net_spin_moment_mu_B": 0, "atoms": [{"atom": "N226", "bonds_angstrom": {"Si131": 1.671, "Zr19": 2.051, "Zr8": 2.283}, "bond_angles_degrees": [98.6, 111.0, 144.7], "iao_charge": -1.06}], "new_bonds_angstrom": {"Zr8–N226": 2.28, "Zr19–N226": 2.05, "Si131–N226": 1.67}, "largest_move_of_a_host_atom_angstrom": {"within 5 Å": 0.45, "beyond": 0.39}, "localised_orbitals": [{"eV": 0.28, "spin": "both", "filling": 1.0, "share_on_the_near_atoms": 0.81, "largest_shares": {"N226": 0.51, "O43": 0.09}}, {"eV": 0.64, "spin": "both", "filling": 1.0, "share_on_the_near_atoms": 0.93, "largest_shares": {"N226": 0.63}}], "included_correction_for_periodic_images_eV": 0.0, "near_atoms_angstrom": {"N226": [0.08, -0.01, -0.15], "Si131": [-0.36, 0.28, 1.44], "Zr19": [1.74, 1.07, -0.67], "Zr8": [-0.72, -0.45, -2.24], "O83": [-1.46, 1.53, 1.35], "O61": [-0.98, -0.89, 2.38], "O76": [0.75, 1.0, 2.43], "O100": [1.33, 0.02, -2.5], "O193": [-1.8, 1.17, -1.92], "O47": [0.43, 2.75, -0.89], "O91": [-1.77, -1.97, -1.29], "O209": [2.81, 0.94, 0.97], "O177": [1.22, -2.89, -0.63], "Zr23": [-1.59, 2.76, -0.58], "Si148": [2.36, 0.88, 2.5], "O198": [3.46, -0.36, -1.12], "Zr25": [2.23, -1.93, -2.29]}}], "higher_forms_with_the_passivant": {"charge +2": {"HSE06": [{"eV_higher": 0.07, "net_spin_moment_mu_B": 1, "new_bonds_angstrom": {"Zr14–O50": 2.36, "Zr19–N226": 2.24, "Si131–N226": 1.78, "O209–N226": 1.36}, "broken_bonds_angstrom": {"Zr9–O204": 2.83, "Zr11–O69": 3.15, "Zr20–O50": 2.89}}], "r²SCAN": [{"eV_higher": 0.05, "net_spin_moment_mu_B": 1, "new_bonds_angstrom": {"Zr9–O100": 2.77, "Zr14–O50": 2.31, "Zr19–N226": 2.24, "Si131–N226": 1.78, "O209–N226": 1.37}, "broken_bonds_angstrom": {"Zr9–O204": 3.01, "Zr11–O69": 3.22, "Zr20–O50": 2.96}}, {"eV_higher": 1.16, "net_spin_moment_mu_B": 1, "new_bonds_angstrom": {"Si131–N226": 1.77, "Si148–N226": 1.9, "O209–N226": 1.32}, "broken_bonds_angstrom": {"Zr11–O69": 2.88, "Si148–O209": 3.0}}]}, "charge +1": {"r²SCAN": [{"eV_higher": 0.06, "net_spin_moment_mu_B": 0, "new_bonds_angstrom": {"Zr19–N226": 2.02, "Si131–O209": 1.67, "Si148–N226": 1.72, "O209–N226": 1.56}, "broken_bonds_angstrom": {"Si148–O209": 2.56}}, {"eV_higher": 0.14, "net_spin_moment_mu_B": 0, "new_bonds_angstrom": {"Zr6–O79": 2.56, "Zr9–O100": 2.35, "Zr14–O50": 2.23, "Zr19–O76": 2.34, "Zr19–N226": 2.26, "Zr20–O80": 2.77, "Zr40–O209": 2.38, "Si131–N226": 1.74, "O193–N226": 1.5}, "broken_bonds_angstrom": {"Zr9–O204": 3.17, "Zr10–O220": 2.9, "Zr11–O69": 3.52, "Zr17–O78": 2.98, "Zr20–O50": 3.23, "Zr28–O89": 3.13}}, {"eV_higher": 0.5, "net_spin_moment_mu_B": 2, "new_bonds_angstrom": {"Zr19–N226": 2.31, "Si131–N226": 1.77}}]}}, "charges_tried_and_not_held_with_the_passivant": {"r²SCAN": {"+4": "a hole lay in the stack's own filled states, wholly or in part", "−2": "an electron lay in the stack's own empty states, wholly or in part", "−3": "an electron lay in the stack's own empty states, wholly or in part"}}, "run_times": ["r²SCAN relaxation in our DFT code, 14 runs (224 to 225 atoms): 62 to 745 s each on 16 vCPUs (AMD EPYC, Intel Xeon).", "search of the defect's forms with the learned potential PET-MAD, 4 runs (224 to 225 atoms): 258 to 296 s each on 16 vCPUs (AMD EPYC).", "r²SCAN single point with a search for lower states in our DFT code, 4 runs (224 to 225 atoms): 146 to 842 s each on 16 vCPUs (AMD EPYC, Intel Xeon).", "r²SCAN rough single points on the proposed forms in our DFT code, 6 runs (224 to 225 atoms): 31 to 269 s each on 16 vCPUs (AMD EPYC, Intel Xeon).", "relaxations with a learned potential, and not DFT, 14 runs (224 to 225 atoms): 4 to 36 s each on one shared H100.", "HSE06 relaxation in our DFT code (225 atoms): 460 s on 16 vCPUs (AMD EPYC).", "HSE06 single point with a search for lower states in our DFT code (225 atoms): 636 s on 32 vCPUs (AMD EPYC).", "HSE06 relaxation in our DFT code, 5 runs (224 atoms): 17 to 30 s each on one H200.", "HSE06 single point with a search for lower states in our DFT code, 3 runs (224 atoms): 35 to 61 s each on one H200.", "HISS single point with a search for lower states in our DFT code, 3 runs (224 atoms): 52 to 65 s each on one H200.", "HISS single point with a search for lower states in our DFT code (225 atoms): 663 s on 32 vCPUs (AMD EPYC).", "TASK single point with a search for lower states in our DFT code, 4 runs (224 to 225 atoms): 143 to 406 s each on 16 vCPUs (AMD EPYC, Intel Xeon).", "r²SCAN relaxation in our DFT code, 26 runs (225 atoms): 13 to 42 s each on one H100.", "r²SCAN single point with a search for lower states in our DFT code, 5 runs (225 atoms): 13 to 31 s each on one H100.", "HSE06 relaxation in our DFT code, 10 runs (225 atoms): 19 to 57 s each on one H100.", "HSE06 single point with a search for lower states in our DFT code, 7 runs (225 atoms): 38 to 49 s each on one H100.", "HISS single point with a search for lower states in our DFT code, 7 runs (225 atoms): 50 to 92 s each on one H100.", "TASK single point with a search for lower states in our DFT code, 7 runs (225 atoms): 13 to 19 s each on one H100."]}